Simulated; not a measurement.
{"material": "amorphous Al₅₀Nb₅₀ oxide", "nominal_atomic_percent": {"Al": 16.67, "Nb": 16.67, "O": 66.67}, "how_its_cells_were_made": "The learned potential PET-MAD-S 1.6 cooled 6 melts of about 102 atoms (starting temperature 3200 to 3800 K) at 71 to 83 K/ps, with its pressure corrected to DFT's, to 45% of their starting temperature, and then to 300 K in a few ps. VASP, in r²SCAN+rVV10 without spin, then relaxed each glass's atoms and volume at 0 K. Springs kept the hot anions from pairing. So fast a quench leaves more disorder than a real glass has, and the composition may really crystallise or unmix.", "cell": "Number 5 of 6. One cell's values scatter about the glass's.", "atoms_in_the_cell": {"Al": 17, "Nb": 17, "O": 68}, "structure": {"method": "A learned potential's quench, last relaxed in r²SCAN+rVV10 by our DFT code.", "cubic_cell_side_angstrom": 10.744, "positions_angstrom": {"Al": [[6.7, 4.03, 8.43], [5.75, 4.57, 0.25], [3.24, 4.66, 10.09], [0.26, 1.94, 3.53], [4.07, 5.16, 2.2], [0.4, 6.69, 5.58], [6.95, 6.68, 2.43], [5.09, 2.03, 10.47], [6.74, 9.49, 4.06], [8.65, 9.64, 0.53], [7.28, 8.58, 7.26], [7.8, 1.94, 4.27], [2.32, 3.85, 7.63], [1.03, 6.1, 8.83], [5.25, 1.13, 3.76], [2.67, 1.27, 5.79], [1.17, 5.86, 1.36]], "Nb": [[8.92, 5.52, 0.2], [5.41, 9.54, 10.3], [2.18, 4.16, 4.26], [6.9, 0.95, 7.54], [9.22, 4.54, 3.37], [0.66, 8.84, 0.04], [4.63, 6.85, 8.57], [4.42, 9.33, 6.01], [8.01, 5.57, 5.94], [4.05, 8.53, 2.86], [8.33, 2.39, 0.98], [5.13, 3.59, 5.44], [9.81, 3.06, 8.19], [10.16, 9.4, 3.71], [1.99, 1.3, 9.22], [2.7, 0.58, 1.67], [1.52, 9.02, 7.39]], "O": [[8.1, 4.27, 1.86], [2.47, 9.74, 2.7], [3.65, 8.05, 7.18], [8.39, 3.62, 4.81], [2.21, 4.97, 2.46], [8.13, 6.92, 1.1], [5.71, 0.58, 9.58], [9.12, 2.21, 2.89], [4.64, 5.86, 10.18], [1.06, 7.61, 1.35], [9.89, 9.39, 1.82], [1.22, 1.6, 2.08], [4.55, 9.86, 1.2], [4.05, 3.99, 0.84], [4.08, 8.32, 9.85], [3.74, 6.96, 2.04], [6.34, 8.82, 5.74], [6.14, 8.18, 2.94], [4.08, 4.36, 3.8], [9.38, 3.42, 10.57], [8.59, 0.66, 0.52], [0.2, 1.76, 9.24], [8.48, 9.07, 4.24], [10.28, 5.38, 1.73], [2.89, 5.54, 8.33], [3.27, 3.93, 6.1], [1.43, 8.01, 9.29], [1.7, 5.46, 10.5], [5.94, 3.0, 7.03], [3.44, 1.32, 10.67], [2.17, 1.95, 7.33], [2.66, 3.19, 9.27], [4.91, 10.12, 4.13], [3.81, 7.97, 4.6], [6.44, 2.55, 0.82], [1.48, 10.54, 0.12], [10.08, 6.14, 9.67], [0.04, 9.82, 7.11], [1.73, 2.21, 4.63], [7.81, 10.14, 7.87], [8.33, 4.49, 7.5], [6.98, 0.46, 3.48], [5.83, 5.47, 1.84], [5.35, 3.46, 9.5], [6.22, 5.17, 5.39], [8.03, 6.09, 3.74], [6.16, 2.7, 4.04], [9.83, 5.62, 5.23], [10.53, 0.37, 4.21], [5.83, 5.62, 7.87], [7.85, 2.33, 8.61], [7.63, 1.19, 5.89], [6.1, 8.22, 8.51], [2.62, 10.22, 5.91], [0.25, 3.76, 3.67], [5.19, 0.02, 7.04], [0.46, 8.15, 4.63], [2.4, 10.36, 8.5], [7.28, 4.92, 10.05], [0.79, 7.1, 7.22], [9.73, 9.04, 10.05], [8.21, 7.21, 6.74], [7.02, 9.1, 0.29], [10.04, 2.26, 6.71], [4.09, 1.46, 2.49], [0.58, 4.39, 7.97], [4.28, 1.71, 5.2], [1.69, 5.66, 5.09]]}}, "density": {"method": "The volume that VASP's r²SCAN+rVV10 gave after the learned potential's quench.", "known_error": "It was 4% from the measured density (root mean square) in 45 oxide glasses and dense films.", "g_per_cm3": 4.19}, "thermal_conductivity": {"method": "Calculated by the harmonic theory of Allen and Feldman, in r²SCAN+rVV10 without spin, by our plane-wave PAW DFT code. That relaxed the cell's atoms again at its volume, to 0.003 eV/Å, and found its force constants by perturbation theory, at 500 eV and Γ. They were interpolated to 4×4×4 wavevectors, with the long-ranged forces of the Born charges. A mode's diffusivity sums its couplings to the others by the heat flux, and we gave that sum's delta function a Gaussian's standard deviation of 1.3 meV, which is four spacings of the lower half of the modes. The modes have Bose–Einstein statistics, and the structure is frozen at every temperature. Anharmonicity, the long free paths of sound waves, any electrons' heat and a film's interfaces are left out.", "known_error": "It usually reads low, and it failed its check on films. For about 55 bulk oxide glasses at room temperature, it gave a median 0.8 of the measured value, and 0.65 to 1.1 for eight in ten. About a quarter of those were measured as diffusivities, which we multiplied by our own heat capacities. For 19 oxide and nitride films the median was 0.8 too, but that range was 0.5 to 1.6, and it predicted the changes between one laboratory's films no better than assuming none. In–Zn and In–Ga–Zn oxides read 0.45 to 0.75, and no oxide of Hf or Zr could be checked. Other temperatures are nearly unchecked, and the cold values can be much lower still, as Si₃N₄'s was at 100 K.", "at_300_k_w_per_m_k": 0.924, "along_x_y_and_z_at_300_k_w_per_m_k": [0.931, 0.986, 0.854], "by_temperature_w_per_m_k": {"100 K": 0.414, "150 K": 0.601, "200 K": 0.742, "250 K": 0.846, "300 K": 0.924, "400 K": 1.03, "500 K": 1.09, "600 K": 1.12}}, "dielectric_response": {"method": "Perturbation theory in r²SCAN+rVV10 by our DFT code, on a shifted 2×2×2 mesh, with the ions' part from the harmonic modes at Γ. One soft mode can dominate that part in a cell.", "known_error": "These weren't themselves checked against measurements. In 356 oxide cells both constants were a median 2% above those of a method in VASP, whose static constant erred by about 25% against measured oxides. That one was 1.6 to 1.8 times too high for five of nine films with much La or Zr, and only 0.4 to 0.6 of the four highest measured constants, those of Nb₂O₅, SrTa₂O₆, LaLuO₃ and a bismuth borate.", "electronic_dielectric_constant": 3.85, "static_dielectric_constant": 14.4, "mean_born_charges_e": {"Al": 3.23, "Nb": 5.32, "O": -2.14}}, "run_times": ["r²SCAN+rVV10 relaxation, perturbation theory with a field and Allen–Feldman sums in our DFT code (102 atoms): 475 s on 16 vCPUs (AMD EPYC)."]}